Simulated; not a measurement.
{"conductor": "Al3Sc (L12)", "space_group": "Pm-3m (221)", "shape": "a free-standing wire along [100]", "atoms_in_the_bare_cut's_repeat": "Al66Sc22", "nominal_diameter_nm_at_r²SCAN's_lattice": 2.16, "series": ["The wires of Al3Sc (L12) along [100]"], "about": "The ballistic conductance counts the channels that are open along the current, with the atoms at rest. It's the most that this perfect periodic structure could pass, with ideal contacts, and isn't a resistivity: a real line conducts far less once it's longer than a mean free path, and roughness can scatter its surface's states most.", "method": "Plane-wave PAW DFT in VASP, in r²SCAN, PBEsol and RPBE, at 450 eV, with the datasets Al and Sc_sv, about 11 Å of vacuum and no dipole correction. The structure is r²SCAN's, and in PBEsol and RPBE it's scaled evenly to that method's own bulk volume, without being relaxed again. The self-consistent run, which gives the work function, has a Gaussian smearing of 0.06 eV, and k-points that span 60 Å or more. In its fixed potential we took the bands and their slopes at 48 k-points in r²SCAN, on a mesh that is 3 times as fine near the Fermi level. Our own script then continued each level linearly across its cell of that mesh, found the chemical potential at 300 K, and averaged the number of open channels over the electrons' energies. The bulk's values are calculated likewise, along the same direction. The nominal diameter and cross-section are those of a cylinder that holds the conductor's atoms at the bulk's mean volume for an atom. The excess energy is at 0 K, over as much of the bulk crystal as its atoms make. 1 fΩ m² is 10⁻¹⁵ Ω m², and one quantum is 77.5 µS.", "structure_found_by": "Of the round cuts of about this diameter through the crystal, we took the one that breaks the fewest bonds for its girth and keeps near the formula, by a count of bonds and not by DFT. It keeps r²SCAN's bulk lattice along its axis, in the shortest repeat. PBEsol relaxed all its atoms, both as cut and from a shaken start with no symmetry. The shaken one ended no lower, to within 21 meV, so r²SCAN then relaxed the other. Longer repeats and other packings weren't searched, so it needn't be the lowest form, and a real wire might reconstruct or break up. r²SCAN's relaxation has 0.1 eV of smearing, and k-points that span 40 Å or more. With those it also tried a start with parallel moments and one with mixed signs. No moment of 0.1 μB stayed that lowers the cell by 3 meV, so the final runs start with no spin.", "tests": "Our sums gave free electrons' exact conductance within 1% in one, two and three dimensions, but they can miscount at a node or a small gap, usually upwards, unless the mesh there is very fine. Several metals' bulk conductances are within about 1% of those that a second code, our DFT code, gave by another method, and CoSi's and CuAl2's within 3%. A finer mesh moved most tested bulks' by at most about 1%. In six wires, of Cu, Ru, Mo, NiAl, CoSi and NbAs, a cutoff of 600 eV, 5 Å more vacuum or denser k-points in the self-consistent run moved r²SCAN's conductance by at most 1.3%, its excess energy by 0.2% and its work function by 0.09 eV (2%). Two other settings matter more. ", "lab_check": "The conductance hasn't been checked against measurements. The work functions missed our check, on 24 clean faces of ten elements, in films of 1.5 nm or more, against Derry, Kern and Worth's recommended values (as arXiv:1902.07811 quotes them). On average r²SCAN's were 0.28 eV (5.9%) off, PBEsol's 0.20 eV (4.2%) and RPBE's 0.41 eV (8.7%), mostly too low, where our mark was 5%. Their changes between faces were 38 to 43% off, against a mark of 35%, though about 89% had the right sign.", "results": {"r²SCAN": {"ballistic_conductance_along": {"[100]": {"in_quanta_of_2e2_over_h": 17.3, "per_area_of_the_cross_section_per_fOhm_m2": 0.365, "the_bulk's_per_fOhm_m2": 0.581, "over_the_bulk's": 0.629, "quanta_with_the_chemical_potential_shifted_by_eV": {"-0.2": 20.4, "-0.1": 18.6, "+0.1": 18.8, "+0.2": 18.9}, "conductivity_over_the_bulk's_if_all_states_had_one_lifetime": 0.358}}, "density_of_states_at_the_chemical_potential_per_eV_and_atom_of_the_conductor": 0.35, "the_bulk's_density_of_states": 0.291, "work_function_eV": 3.92, "excess_energy_eV_per_atom": 0.318, "excess_energy_per_nominal_surface_J_m2": 1.61}, "PBEsol": {"lengths_scaled_by": 0.9967, "ballistic_conductance_along": {"[100]": {"in_quanta_of_2e2_over_h": 17.4, "per_area_of_the_cross_section_per_fOhm_m2": 0.369, "the_bulk's_per_fOhm_m2": 0.584, "over_the_bulk's": 0.631, "quanta_with_the_chemical_potential_shifted_by_eV": {"-0.2": 20.6, "-0.1": 18.8, "+0.1": 18.9, "+0.2": 18.9}, "conductivity_over_the_bulk's_if_all_states_had_one_lifetime": 0.353}}, "density_of_states_at_the_chemical_potential_per_eV_and_atom_of_the_conductor": 0.378, "the_bulk's_density_of_states": 0.31, "work_function_eV": 3.92, "excess_energy_eV_per_atom": 0.326, "excess_energy_per_nominal_surface_J_m2": 1.67}, "RPBE": {"lengths_scaled_by": 1.0122, "ballistic_conductance_along": {"[100]": {"in_quanta_of_2e2_over_h": 17.6, "per_area_of_the_cross_section_per_fOhm_m2": 0.361, "the_bulk's_per_fOhm_m2": 0.574, "over_the_bulk's": 0.629, "quanta_with_the_chemical_potential_shifted_by_eV": {"-0.2": 21.0, "-0.1": 18.8, "+0.1": 19.3, "+0.2": 19.1}, "conductivity_over_the_bulk's_if_all_states_had_one_lifetime": 0.363}}, "density_of_states_at_the_chemical_potential_per_eV_and_atom_of_the_conductor": 0.379, "the_bulk's_density_of_states": 0.328, "work_function_eV": 3.79, "excess_energy_eV_per_atom": 0.274, "excess_energy_per_nominal_surface_J_m2": 1.36}}, "agreement_on_the_conductance_per_area": {"[100]": {"range_across_methods_as_percent_of_their_mean": 2, "it_is": "below the bulk's in every method"}}, "inside_the_wire": {"about": "In r²SCAN. The shares of the conductance along [100] weigh each state by its projections on the atoms' spheres, which favour d orbitals.", "a_bond_joins_atoms_of_the_ideal_cut_within_A": 3.47, "percent_of_the_bulk's_bonds_lost": 13, "mean_change_in_a_bond's_length_percent": -0.3, "widest_distance_across_between_nuclei_A": 20.8, "percent_of_atoms_that_lost_a_bond": 41, "percent_of_the_conductance_on_those": 47}, "structure_in_r²SCAN": {"repeat_A": [[4.0866, 0.0, 0.0]], "currents'_directions": {"[100]": [1.0, 0.0, 0.0]}, "atoms_A": [["Sc", 0.0, 6.976, 12.833], ["Al", 2.043, 6.97, 14.859], ["Al", 0.0, 9.007, 14.864], ["Al", 2.043, 9.002, 12.826], ["Al", 0.0, 4.933, 14.865], ["Al", 2.043, 4.932, 12.834], ["Sc", 0.0, 6.981, 16.893], ["Al", 2.043, 6.978, 10.788], ["Al", 0.0, 9.008, 10.789], ["Al", 2.043, 9.019, 16.888], ["Sc", 0.0, 11.034, 12.838], ["Al", 2.043, 11.031, 14.875], ["Al", 0.0, 4.949, 10.806], ["Al", 2.043, 4.943, 16.885], ["Sc", 0.0, 11.044, 16.902], ["Al", 2.043, 11.028, 10.798], ["Sc", 0.0, 2.886, 12.864], ["Al", 2.043, 2.873, 14.884], ["Sc", 0.0, 7.009, 8.742], ["Al", 2.043, 7.0, 18.918], ["Al", 0.0, 9.01, 18.926], ["Al", 2.043, 9.026, 8.728], ["Al", 0.0, 13.069, 14.865], ["Al", 2.043, 13.061, 12.856], ["Sc", 0.0, 2.901, 16.904], ["Al", 2.043, 2.902, 10.813], ["Al", 0.0, 4.96, 18.908], ["Al", 2.043, 4.956, 8.758], ["Sc", 0.0, 11.047, 8.755], ["Al", 2.043, 11.065, 18.937], ["Al", 0.0, 13.051, 10.815], ["Al", 2.043, 13.082, 16.921], ["Al", 0.0, 0.792, 14.913], ["Al", 2.043, 0.817, 12.863], ["Sc", 0.0, 2.946, 8.805], ["Al", 2.043, 2.93, 18.916], ["Sc", 0.0, 7.006, 20.952], ["Al", 2.043, 7.005, 6.673], ["Al", 0.0, 9.055, 6.647], ["Al", 2.043, 9.03, 21.016], ["Al", 0.0, 13.094, 18.948], ["Al", 2.043, 13.059, 8.785], ["Al", 0.0, 0.868, 10.827], ["Al", 2.043, 0.798, 16.956], ["Sc", 0.0, 15.093, 12.862], ["Al", 2.043, 15.158, 14.885], ["Al", 0.0, 4.968, 6.724], ["Al", 2.043, 5.017, 20.897], ["Sc", 0.0, 11.017, 20.912], ["Al", 2.043, 11.098, 6.652], ["Sc", 0.0, 15.056, 16.872], ["Al", 2.043, 15.04, 10.873], ["Al", 0.0, 0.731, 19.066], ["Al", 2.043, 0.861, 8.718], ["Sc", 0.0, 2.976, 20.93], ["Al", 2.043, 2.858, 6.719], ["Sc", 0.0, -1.233, 12.831], ["Al", 2.043, -1.124, 14.877], ["Al", 0.0, 13.21, 6.586], ["Al", 2.043, 13.108, 21.072], ["Sc", 0.0, 15.073, 8.834], ["Al", 2.043, 15.219, 18.961], ["Sc", 0.0, 6.971, 4.623], ["Al", 2.043, 7.008, 23.042], ["Al", 0.0, 9.033, 23.063], ["Al", 2.043, 9.018, 4.73], ["Sc", 0.0, -1.277, 16.953], ["Al", 2.043, -1.072, 10.773], ["Al", 0.0, 17.207, 14.887], ["Al", 0.0, 4.999, 23.032], ["Al", 2.043, 17.185, 12.864], ["Al", 2.043, 4.912, 4.785], ["Sc", 0.0, 11.096, 4.579], ["Al", 2.043, 11.044, 23.044], ["Al", 0.0, 0.858, 6.718], ["Al", 2.043, 0.965, 20.857], ["Al", 0.0, 17.174, 10.856], ["Al", 2.043, 17.189, 16.896], ["Sc", 0.0, -1.103, 8.791], ["Al", 2.043, -1.108, 18.979], ["Sc", 0.0, 15.129, 20.981], ["Sc", 0.0, 2.931, 4.755], ["Al", 2.043, 15.0, 6.821], ["Al", 2.043, 3.247, 22.926], ["Al", 0.0, 12.985, 23.01], ["Al", 2.043, 13.123, 4.748], ["Al", 0.0, 17.156, 18.837], ["Al", 2.043, 17.069, 9.106]]}, "run_times": ["r²SCAN relaxation of a bulk crystal, in VASP (4 atoms): 21 s on 16 vCPUs (AMD EPYC).", "r²SCAN bands of a bulk crystal, in VASP (4 atoms): 249 s on 32 vCPUs (Intel Xeon).", "PBEsol relaxation of a bulk crystal, in VASP, 2 runs (4 atoms): 11 to 19 s each on 16 vCPUs (AMD EPYC).", "PBEsol bands of a bulk crystal, in VASP (4 atoms): 132 s on 32 vCPUs (AMD EPYC).", "RPBE relaxation of a bulk crystal, in VASP, 2 runs (4 atoms): 11 to 17 s each on 16 vCPUs (AMD EPYC).", "RPBE bands of a bulk crystal, in VASP (4 atoms): 50 s on 32 vCPUs (AMD EPYC).", "PBEsol relaxation of a wire, in VASP, 2 runs (88 atoms): 4,256 to 6,427 s each on 32 vCPUs (AMD EPYC).", "r²SCAN relaxation of a wire, in VASP (88 atoms): 6,466 s on 32 vCPUs (AMD EPYC).", "r²SCAN single point of a wire, in VASP, 2 runs (88 atoms): 4,331 to 5,849 s each on 32 vCPUs (AMD EPYC).", "r²SCAN bands of a wire, in VASP (88 atoms): 19,595 s on 32 vCPUs (AMD EPYC).", "r²SCAN single point of a bulk crystal, in VASP (4 atoms): 74 s on 16 vCPUs (AMD EPYC).", "PBEsol bands of a wire, in VASP (88 atoms): 16,533 s on 32 vCPUs (Intel Xeon).", "PBEsol single point of a bulk crystal, in VASP (4 atoms): 25 s on 16 vCPUs (AMD EPYC).", "RPBE bands of a wire, in VASP (88 atoms): 11,608 s on 32 vCPUs (AMD EPYC).", "RPBE single point of a bulk crystal, in VASP (4 atoms): 29 s on 16 vCPUs (Intel Xeon)."]}